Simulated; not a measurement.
{"formula": "Rb3TiF7", "space_group": "P4/mbm", "property": "refractive index and optical absorption", "method": {"name": "r²SCAN by independent particles, moved to HSE06's gap, without excitons, local fields, phonons or spin–orbit coupling", "program": "dft", "known_error": "In our tests on 54 crystals with direct gaps over 1.2 eV, it missed the refractive index measured below the gap by 3% on average, while Abbe numbers were about a quarter too high, and absorption near the edge was often only half the measured."}, "notes": ["The onsets share the error of HSE06's gap. We have no test on such crystals, and in our tests on other compounds of early transition metals HSE06 was usually wider than the measured gap, mostly an edge of absorption, by 0.4 to 1.0 eV.", "The remaining notes are on the crystal's structure and ground state.", "The gap of a halide in r²SCAN is typically 25 to 35% too narrow, by our tests."], "structure": {"cell": {"a": 8.075, "c": 5.949}, "sites": [["Rb", "2a", 0, 0, 0], ["Rb", "4h", 0.1898, 0.6898, 0.5], ["Ti", "2d", 0, 0.5, 0], ["F", "2b", 0, 0, 0.5], ["F", "4g", 0.1636, 0.6636, 0], ["F", "8k", 0.3863, 0.8863, 0.2263]], "relaxed_in": "r²SCAN", "starting_structure": "a measured one from the Crystallography Open Database"}, "values": {"refractive_index_at_long_wavelengths": 1.49, "electronic_permittivity": 2.23, "refractive_index_at_589_nm": 1.5, "refractive_index_at_589_nm_by_polarisation": {"across c": 1.5, "along c": 1.51}, "birefringence_at_long_wavelengths": 0.008, "birefringence_at_589_nm": 0.008, "abbe_number": 64, "onset_of_direct_absorption_at_1_per_μm_eV": 5.34, "onset_above_band_gap_eV": 0.05, "onset_of_direct_absorption_at_10_per_μm_eV": 7.42, "direct_absorption_at_589_nm_per_μm": 0, "efficiency_of_an_ideal_solar_cell_0.5_μm_thick_by_direct_absorption_percent": 0.0}, "ground_state": {"method": "r²SCAN", "program": "dft", "energy_above_hull_meV_per_atom": 7, "magnetic_order": "none"}, "notes_on_the_results": {"notes": ["Every transition is moved up by 1.60 eV, which makes the least direct gap 5.28 eV, as in HSE06. That is also its band gap.", "The transition across r²SCAN's least direct gap, at Γ, is forbidden or nearly so: its Kane energy 2|p|²/m is under 0.01 eV. The first transition at that point whose mean Kane energy is 1 eV or more lies 2.52 eV higher.", "Up to 12 eV, the mean ε₂, smoothed, has peaks of 4.7 at 7.9 eV, 1.2 at 8.7 eV, 3.2 at 10.5 eV and 4.0 at 11.4 eV."]}, "run_times": {"this_property": ["HSE06 single point (22 atoms, 16 k-points): 17 s on 16 vCPUs (AMD EPYC).", "r²SCAN single point with independent-particle optics, 2 runs (22 atoms, 48 k-points): 37 s (1 k-point for the optics, 53 empty bands) and 6.5 min (88 empty bands) on 4 vCPUs.", "Together these used 33 vCPU-minutes."]}}